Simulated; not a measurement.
{"formula": "Sr3CuIrO6", "space_group": "C2/c", "property": "pair of antisites", "of": {"defect": "Cu and Sr on each other's sites", "ends_as": "another defect, in which an exchanged atom lies far from the site that it was given", "charge": 0}, "method": {"name": "r²SCAN supercell, relaxed in a fixed cell", "program": "dft", "known_error": "It wasn't checked against measurement; in our tests larger cells changed it by up to 0.52 eV, and may change it by more where the two atoms aren't neighbours or leave their sites."}, "notes": ["Two nearby atoms of unlike elements, from among Cu, Ir and Sr, were exchanged in an antiferromagnetic supercell of 88 atoms that repeats every 11.3 Å, and all atoms were relaxed in the fixed cell.", "Only the neutral defect was calculated, though in a crystal with a gap a charged one may cost less.", "An element's sites are numbered in the order in which the structure lists them.", "The values leave out spin–orbit coupling.", "The remaining notes are on the crystal's structure and ground state.", "The magnetic orders were compared without spin–orbit coupling, which is strong on Ir, and can change which is lowest.", "r²SCAN can choose the wrong magnetic order, or give one to a crystal that really has none."], "caution": "Some of these results are doubtful; see the notes after them.", "values": {"energy_to_exchange_two_nearby_atoms_eV": 1.68}, "structure": {"cell": {"a": 9.299, "b": 9.75, "c": 6.697, "beta": 91.29}, "sites": [["Sr", "4e", 0, 0.1033, 0.25], ["Sr", "8f", 0.1858, 0.4239, 0.3762], ["Cu", "4e", 0, 0.6875, 0.25], ["Ir", "4c", 0.25, 0.25, 0], ["O", "8f", 0.057, 0.3412, 0.0353], ["O", "8f", 0.1463, 0.0757, 0.9298], ["O", "8f", 0.2109, 0.3178, 0.7159]], "relaxed_in": "r²SCAN", "starting_structure": "a measured one from the Crystallography Open Database"}, "ground_state": {"method": "r²SCAN", "program": "dft", "energy_above_hull_meV_per_atom": 0, "magnetic_order": "antiferromagnetic"}, "notes_on_the_results": {"notes": ["Those differ slightly, which adds to the error of any difference between the runs, and can by itself fail a check.", "The cheapest pair is Cu–Sr1 (3.92 Å), whose exchange takes 1.68 eV.", "The exchanged Cu ends 1.6 Å from the site that it was given, so the energy is that of what the swap turns into, and not of a plain pair of antisites. The distances that shorten by 0.4 Å or more, to under 3.6 Å, are 1 Sr–Sr from 4.05 to 3.47 Å, 2 O–Sr from 2.92 to 2.42 Å, 2 Cu–O from 2.51 to 1.82 Å, 2 Cu–Sr from 3.52 to 3.06 Å, 1 Cu–Cu from 4.05 to 2.53 Å, 2 Cu–Sr from 3.91 to 3.41 Å and 6 more, which may include new bonds. In all, 1 Cu and 1 Sr move by 0.7 to 1.6 Å.", "The exchanged atoms' moments: Cu +0.0 μB, against +0.6 on its own site. Each is counted in a sphere whose size follows the atom's shortest bond, so part of a change can come from that. It has a net moment of 2.00 μB. The crystal's gap in r²SCAN is 0.34 eV, and the swap leaves 2.0 empty states in it, about 0.2 eV above the valence band.", "A learned potential (PET-OMat) gave DFT its first guesses, and found no other low minimum by pushing the atoms around this pair, leaving aside any in which it goes back. Also relaxed: Cu–Sr2 (3.26 Å), 0.28 eV higher; another Cu–Sr2 (3.26 Å), 0.32 eV higher; Cu–Ir (2.90 Å), 0.43 eV higher; another Cu–Ir (2.90 Å), 0.43 eV higher; Cu–Sr2 (3.20 Å) from its first guess, 0.46 eV higher; another Cu–Sr2 (3.20 Å), 0.48 eV higher; Cu–Sr1 (4.05 Å), 0.77 eV higher; Cu–Sr2 (3.20 Å) from a pushed guess, 0.90 eV higher. Further pairs were relaxed only with that potential, which puts Ir–Sr1 (3.23 Å), Ir–Sr2 (3.10 Å), Ir–Sr2 (3.11 Å) and 2 more higher, though it can misrank them.", "The remaining notes are on the crystal's structure and ground state.", "Without a U, the gap in r²SCAN of a compound with moments on an open d shell can be several times too narrow."]}, "run_times": {"this_property": ["The learned potential PET-OMat, relaxations of a supercell with an antisite pair (88 atoms, 13 defect positions): 78 s on 16 vCPUs (Intel Xeon).", "r²SCAN relaxation in a fixed cell, 14 runs (88 atoms, 8 k-points, spin-polarised): from 92 s (5 steps) to 3.7 min (9 steps) on 16 vCPUs (AMD EPYC), summing to 35 min.", "r²SCAN single point, 25 runs (spin-polarised): from 17 s (22 atoms, 32 k-points) to 5.2 min (88 atoms, 36 k-points) on 16 vCPUs (AMD EPYC), summing to 37 min.", "r²SCAN relaxation in a fixed cell, 2 runs (88 atoms, 8 k-points, spin-polarised, 9 steps): 21 to 47 min each on 16 vCPUs (AMD EPYC).", "Together these used 38 vCPU-hours.", "Its runs, timed or not, include those on the perfect crystal."]}}